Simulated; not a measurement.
{"formula": "K2ReF8", "space_group": "Pnma", "property": "relaxed structure and formation energy", "method": {"name": "r²SCAN", "program": "dft", "known_error": "On oxides and halides in our tests, it missed measured formation enthalpies by 0.07 eV per atom and volumes by 1% on average. Its competing phases and elements may have used any of our builds. Put on one zero, their energies agreed within 0.13 meV per atom in nine of ten, but about one magnetic run in fifty ended in another state."}, "notes": ["The values with spin–orbit coupling rest on a further run, with no atom moved and the spins started along c. All the others leave it out.", "The hull is built from a list of measured and predicted phases of these elements, in the same method. Most of those were relaxed by a learned potential and then loosely by DFT, which in a few left the potential's cell as it was.", "In our tests the cohesive energies of 22 transition metals missed by 0.4 eV per atom on average, and a compound carries its elements' errors in proportion.", "A label such as K1 counts that element's sites, in the structure's order.", "The formation energy is relative to bcc K, hcp Re and F₂ molecules.", "Our list of phases has no other structure of this formula, so none was compared.", "The magnetic orders were compared without spin–orbit coupling, which is strong on Re, and can change which is lowest.", "r²SCAN can choose the wrong magnetic order, or give one to a crystal that really has none."], "caution": "Some of these results are doubtful; see the notes after them.", "values": {"formation_energy_eV_per_atom": -2.739, "energy_above_hull_meV_per_atom": 0, "cohesive_energy_eV_per_atom": 4.22, "band_gap_eV": 1.8, "gap_is_direct": false, "least_direct_gap_eV": 2.62, "density_g_per_cm3": 4.41, "volume_Å3_per_atom": 14.25, "magnetic_order": "ferromagnetic", "kind_of_order_is_decided_in_this_method": false, "net_moment_μB_per_formula_unit": 1.0, "formation_energy_with_spin_orbit_eV_per_atom": -2.732, "band_gap_with_spin_orbit_eV": 1.73, "dimensions_of_bonding": 3, "is_polar": false, "nearest_neighbours_Å": {"Re–F": 1.91, "K–F": 2.66}, "neighbours": {"K1": "11 F at 2.73 to 3.02 Å", "K2": "11 F at 2.66 to 3.09 Å [1 more F at 3.66 Å]", "Re": "8 F (2 at 1.91, 1 at 1.93 and 5 at 1.95 Å) [ReF₈ square antiprism]", "F1, F2 and F3": "1 Re at 1.93 to 1.95 Å and 3 K at 2.72 to 3.09 Å", "F4": "1 Re at 1.91 Å and 2 K at 2.66 and 2.73 Å", "F5": "1 Re at 1.95 Å and 3 K (1 at 2.69, 1 at 2.77 and 1 at 2.87 Å)"}, "shortest_distances_of_other_pairs_Å": {"K–Re": 3.83}, "lowest_mixture_of_other_formulas": [{"formula": "K2ReF7", "space_group": "P2_1/c", "share_of_atoms": 0.455, "formation_energy_eV_per_atom": -2.771, "structure_is_by_analogy": true}, {"formula": "KReF8", "space_group": "P4/nmm", "share_of_atoms": 0.455, "formation_energy_eV_per_atom": -2.471, "structure_is_by_analogy": true}, {"formula": "KF", "space_group": "Fm-3m", "share_of_atoms": 0.091, "formation_energy_eV_per_atom": -2.929, "structure_is_from": "the Materials Project"}], "energy_above_that_mixture_meV_per_atom": -90}, "measured": ["Measured at an unlisted temperature: a = 8.700 Å, b = 6.030 Å and c = 12.560 Å (Zhurnal Strukturnoi Khimii 5, 70, 1964; COD 1530203). The relaxed volume is 4.8% smaller. In the measured cell, the relaxed fractional coordinates put every atom within 0.19 Å of its measured place. One Re atom's 8 nearest F in the measured crystal lie at a mean of 1.89 Å, and in the relaxed one the same atoms lie at a mean of 1.94 Å. Either the calculation or the measurement may be at fault, since published coordinates are often much less sure than the cell.", "Measured: density 4.35 g/cm³.", "Measured: volume 14.98 Å³/atom (diffraction)."], "structure": {"cell": {"a": 8.622, "b": 5.846, "c": 12.44}, "sites": [["K", "4c", 0.0519, 0.25, 0.2103], ["K", "4c", 0.17, 0.25, 0.56], ["Re", "4c", 0.2148, 0.25, 0.8778], ["F", "4c", -0.0022, 0.25, 0.839], ["F", "4c", 0.2657, 0.25, 0.0309], ["F", "8d", 0.1047, 0.549, 0.3872], ["F", "8d", 0.1303, 0.5264, 0.9352], ["F", "8d", 0.2064, 0.0484, 0.7526]], "relaxed_in": "r²SCAN", "before_relaxation": {"source": "a measured one from the Crystallography Open Database", "space_group": "Pnma", "cell": {"a": 8.7, "b": 6.03, "c": 12.56}, "sites": [["K", "4c", 0.043, 0.25, 0.216], ["K", "4c", 0.167, 0.25, 0.556], ["Re", "4c", 0.217, 0.25, 0.878], ["F", "4c", 0, 0.25, 0.85], ["F", "4c", 0.28, 0.25, 0.02], ["F", "8d", 0.11, 0.56, 0.38], ["F", "8d", 0.13, 0.52, 0.93], ["F", "8d", 0.215, 0.06, 0.76]]}}, "notes_on_the_results": {"notes": ["DFT reaches this structure both by itself and after a learned potential has taken the relaxation's first steps. No distortion of lower symmetry was looked for, except any that an order of spins or orbitals brings, so the crystal may be unstable against one.", "Another state ties with parallel spins, which are shown by convention.", "The lowest orders that were compared lie within 1 meV per magnetic atom of each other, so in this method the crystal would order only below about 10 K, if at all, unless other pairs of spins couple more strongly.", "The relaxed crystal is itself among the listed phases, one from the Materials Project, and the Materials Project or the COD lists a sample in its space group.", "The magnetic order is undecided, since the lowest states are too close to rank with confidence.", "The gap depends on the order: in r²SCAN and on the same k-points, another state, with opposed spins and no net moment, has a gap that is 0.07 eV wider.", "The band gap runs from the top of the valence bands at a point near k = (0.01, 0.41, 0.03) in the majority spin to the bottom of the conduction bands at Γ in the other. The least direct gap within one spin lies at a point near k = (0, 0.42, 0). Here k is in the reciprocal axes of the conventional cell.", "Without a U, the gap in r²SCAN of a compound with moments on an open d shell can be several times too narrow."]}, "run_times": {"relaxation_and_ground_state": ["The learned potential PET-MAD, first guess at the structure, which DFT may not use (44 atoms): 20 s on 4 vCPUs (Intel Xeon).", "r²SCAN single point, 6 runs (44 atoms): from 19 s (16 k-points, light settings) to 9.8 min (105 k-points, spin-polarised) on 4 vCPUs, summing to 17 min.", "r²SCAN single point, 12 runs (spin-polarised): from 11 s (44 atoms, 24 k-points, light settings) to 76 s (88 atoms, 48 k-points) on 16 vCPUs (AMD EPYC), summing to 5.0 min.", "r²SCAN relaxation, 2 runs (44 atoms, spin-polarised, 6 steps): 53 s (12 k-points) and 3.0 min (16 k-points) on 4 vCPUs (Intel Xeon).", "r²SCAN single point with band energies, 2 runs (44 atoms, 96 k-points, spin-polarised): 4 s (bands at 27 k-points) and 4 s (bands at 43 k-points) on one H100 GPU.", "r²SCAN single point with band energies, 2 runs (44 atoms, spin-polarised): 93 s (12 k-points, bands at 19 k-points) and 3.0 min (96 k-points, bands at 6 k-points) on 4 vCPUs (Intel Xeon 6975P-C).", "r²SCAN+SOC single point with band energies (44 atoms, 12 k-points, bands at 19 k-points): 5 s on one H100 GPU.", "Together these used 3.1 vCPU-hours and 13 s of an H100."]}}